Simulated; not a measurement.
{"formula": "RbCu2F7", "space_group": "C2/c", "property": "electric field gradients and quadrupole couplings", "method": {"name": "r²SCAN", "program": "dft", "known_error": "In our tests on 74 crystals, 83 quadrupole couplings of various elements lay typically 10% from the measured ones, and within 25% four times in five, though small ones can be far off."}, "notes": ["The gradients are for atoms at rest. Vzz is the tensor's principal value of largest size. A coupling is the size of eQVzz/h, for the isotope's tabulated quadrupole moment Q (Stone, IAEA, INDC(NDS)-0833, 2021). A site's number counts its element's sites in the structure's order.", "The remaining notes are on the crystal's structure and ground state.", "In our tests on oxides and fluorides of Cu or Ag that is beyond divalent, the gap in r²SCAN was typically 45 to 65% narrower than HSE06's, which may itself be too wide."], "values": {"sites": {"Rb": {"Vzz_1e21_V_per_m2": -1.63, "asymmetry": 0.66, "isotope": "87Rb", "quadrupole_coupling_size_MHz": 5.26, "highest_NQR_line_MHz": 2.82}, "Cu": {"Vzz_1e21_V_per_m2": -26.5, "asymmetry": 0.02, "Vzz_axis": "at 90° to its shortest bond (to F)", "isotope": "63Cu", "quadrupole_coupling_size_MHz": 141, "highest_NQR_line_MHz": 70.6}, "F1": {"Vzz_1e21_V_per_m2": 17.5, "asymmetry": 0.48}, "F2": {"Vzz_1e21_V_per_m2": 25.7, "asymmetry": 0.03}, "F3": {"Vzz_1e21_V_per_m2": 22.4, "asymmetry": 0.16}, "F4": {"Vzz_1e21_V_per_m2": 20.2, "asymmetry": 0.17}}}, "structure": {"cell": {"a": 10.437, "b": 9.988, "c": 6.211, "beta": 119.05}, "sites": [["Rb", "4e", 0, 0.1913, 0.25], ["Cu", "8f", 0.1826, 0.3933, 0.867], ["F", "4e", 0, 0.6815, 0.25], ["F", "8f", 0.1413, 0.0437, 0.0188], ["F", "8f", 0.1307, 0.4673, 0.4775], ["F", "8f", 0.2346, 0.2462, 0.7705]], "relaxed_in": "r²SCAN", "starting_structure": "a guess, made by putting other elements into a known structure and scaling its cell"}, "ground_state": {"method": "r²SCAN", "program": "dft", "energy_above_hull_meV_per_atom": 70, "magnetic_order": "none"}, "notes_on_the_results": {"notes": ["Among the atoms of Cu, Vzz lies along 2 different directions.", "By Löwdin's projections, Cu's d orbitals hold 8.95 electrons, and dxy + dx²−y² − (dxz + dyz)/2 − dz² is −0.89, with z along the axis of Vzz. These counts move charge from anions to cations, so they compare only between sites with like neighbours, and to about 0.03 electron. A positive imbalance makes Vzz more positive, but uneven p orbitals, which aren't counted, often outweigh it."]}, "run_times": {"this_property": ["r²SCAN single point with electric field gradients (20 atoms, 150 k-points): 14 s on 16 vCPUs (Intel Xeon).", "r²SCAN single point (20 atoms, 150 k-points): 24 s on 16 vCPUs (Intel Xeon).", "Together these used 10 vCPU-minutes."]}}